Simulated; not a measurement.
{"formula": "Sr3NiTc2O9", "space_group": "P-3m1", "property": "magnetic ground state among collinear orders", "method": {"name": "r²SCAN+U (U = 2.4 eV on Ni)", "program": "dft", "known_error": "On oxides and halides with a U in our tests, it told rightly whether a magnet has a net moment or is an antiferromagnet in 158 of 184, missed measured ordered moments by 0.3 μB on average, and gave an order to 10 of 11 that really have none. Its competing phases and elements may have used any of our builds. Put on one zero, their energies agreed within 0.13 meV per atom in nine of ten, but about one magnetic run in fifty ended in another state."}, "notes": ["The moments are spins alone, and a site's is that within a sphere whose radius is about 0.4 of its atom's shortest bond. That holds only a third to three quarters of a 4d or 5d ion's spin.", "A label such as O1 counts that element's sites, in the structure's order."], "caution": "Some of these results are doubtful; see the notes after them.", "structure": {"cell": {"a": 5.562, "c": 6.836}, "sites": [["Sr", "1a", 0, 0, 0], ["Sr", "2d", "1/3", "2/3", 0.3453], ["Ni", "1b", 0, 0, 0.5], ["Tc", "2d", "1/3", "2/3", 0.8315], ["O", "3e", 0.5, 0, 0], ["O", "6i", 0.1706, 0.8294, 0.6735]], "relaxed_in": "r²SCAN+U (U = 2.4 eV on Ni)", "starting_structure": "a calculated one from the Alexandria database"}, "values": {"magnetic_order": "antiferromagnetic", "kind_of_order_is_decided_in_this_method": false, "net_moment_μB_per_formula_unit": 0.0, "site_moments_μB": {"Ni": [1.71, -1.71], "Tc": [0.9, -0.9], "O1": [0.1, -0.1, 0.0], "O2": [0.13, -0.13, 0.0]}, "list_of_orders": [{"order": "spins opposed in none of the Ni–Tc pairs at 3.91 Å and all of the Tc–Tc pairs at 3.99 Å", "energy_meV_per_magnetic_atom": -35}, {"order": "the ground state's order (spins opposed in 1/3 of the Ni–Tc pairs at 3.91 Å and 2/3 of the Tc–Tc pairs at 3.99 Å)", "energy_meV_per_magnetic_atom": -27}, {"order": "spins opposed in 2/3 of the Ni–Tc pairs at 3.91 Å and 2/3 of the Tc–Tc pairs at 3.99 Å", "energy_meV_per_magnetic_atom": -12.3}, {"order": "parallel spins", "energy_meV_per_magnetic_atom": 0}, {"order": "spins opposed in all of the Ni–Tc pairs at 3.91 Å and all of the Tc–Tc pairs at 3.99 Å", "energy_meV_per_magnetic_atom": 1.3}, {"order": "Ni opposed to Tc (spins opposed in all of the Ni–Tc pairs at 3.91 Å and none of the Tc–Tc pairs at 3.99 Å)", "energy_meV_per_magnetic_atom": 45}]}, "ground_state": {"method": "r²SCAN+U", "program": "dft", "energy_above_hull_meV_per_atom": 0}, "notes_on_the_results": {"notes": ["By their coarse meshes of k-points, the list's energies can be several meV off.", "The magnetic order is undecided, since the states that were compared may fill their orbitals differently. The values are for the one that ends lowest. Spins are opposed in 1/3 of the Ni–Tc pairs at 3.93 Å and in 2/3 of the Tc–Tc pairs at 3.95 Å. The spins form (100) layers 1.6 Å apart, three up and three down. The pairs that O bridges at over 140° are Ni–O–Tc at 3.93 Å (179°), 1/3 opposed; and Tc–O–Tc at 3.95 Å (180°), 2/3 opposed.", "This is the lowest state found from 17 collinear starts. The list's distances and energies, per Ni or Tc atom, are from rougher runs with fewer k-points, on the structure to which parallel spins first relaxed. With the two compared states relaxed and with the full k-points, this state lies 37 meV per Ni or Tc atom below parallel spins. The order that is lowest in the list ends 12.8 meV per Ni or Tc atom above this one. The list leaves out further states, from −8.8 up.", "This order drops a symmetry axis through the Tc ions, whose partly filled d level can then take a filling of its orbitals that parallel spins may have missed. So its difference from parallel spins may not be a coupling of the spins, and the order is in doubt.", "Parallel spins gain 10.7 meV per Ni or Tc atom when they are relaxed from bonds that are long and short in turn from ion to ion, which the starting structure's symmetry forbids. That shifts atoms by up to 0.23 Å, and the gain includes any tilts or other moves that come with it. The comparison of the orders is with that state, and so holds a change of structure, and perhaps of the orbitals' filling, that the list's differences don't.", "In its magnetic order, a distortion strains the crystal by up to 1.8% and shifts atoms by up to 0.03 Å, which is averaged out in the structure that is given. Before that averaging, Tc has 6 O at 1.87 to 2.00 Å; Ni has 6 O (2 at 2.00 and 4 at 2.04 Å).", "The electrons with a U may settle in several states, and this is the lowest that a search found in this cell.", "The crystal comes out as a metal with its U, which suits insulators: a U favours moments, and an order of charges or orbitals that would open a gap can be missed."]}}